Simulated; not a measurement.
{"formula": "Rb3YF6", "space_group": "Fm-3m", "property": "band gap", "method": {"name": "HSE06, without phonons or spin–orbit coupling, but for the values that name the coupling", "program": "dft"}, "values": {"band_gap_eV": 7.87, "gap_type": "indirect, but nearly direct", "valence_top_at": "W", "conduction_bottom_at": "Γ", "least_direct_gap_eV": 7.88, "least_direct_gap_at": "Γ", "band_gap_with_spin_orbit_eV": 7.83}, "structure": {"cell": {"a": 9.566}, "sites": [["Rb", "4a", 0, 0, 0], ["Rb", "8c", 0.25, 0.25, 0.25], ["Y", "4b", 0.5, 0.5, 0.5], ["F", "24e", 0.2745, 0, 0]], "relaxed_in": "r²SCAN", "starting_structure": "a calculated one from the Materials Cloud three-dimensional crystals database, as copied in the data set Massive Atomic Diversity"}, "ground_state": {"method": "r²SCAN", "program": "dft", "energy_above_hull_meV_per_atom": 66, "band_gap_eV": 6.65, "magnetic_order": "none"}, "notes_on_the_results": {"notes": ["The gap with spin–orbit coupling is HSE06's, less the 0.04 eV that the coupling takes from the gap in r²SCAN on this structure.", "The remaining notes are on the crystal's structure and ground state.", "Another structure of this formula, one built by analogy with a form of K₃YF₆, in space group P2_1/c, lies 57 meV per atom below the crystal."], "on_the_method": {"known_error": "In our tests on 19 halides to which it gave over 6 eV, HSE06 was 2 eV narrower than the measured gap on average."}}, "run_times": {"this_property": ["HSE06 single point with band energies (10 atoms, 3×3×3 k-mesh, bands at 3 k-points): 15 s on 16 vCPUs (AMD EPYC).", "r²SCAN+SOC single point with band energies (10 atoms, 4×4×4 k-mesh, with a search for the band edges over many further k-points): 7 s on 16 vCPUs (AMD EPYC).", "Together these used 5.9 vCPU-minutes.", "Of these, the runs added for a study of the band edges with spin–orbit coupling (methods run: r²SCAN+SOC) used 1.9 vCPU-minutes.", "A calculation may also rest on runs that weren't added for it."]}}